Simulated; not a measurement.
{"formula": "C16H16Se2", "space_group": "P2_1/c", "property": "refractive index and optical absorption", "method": {"name": "r²SCAN+rVV10 by independent particles, moved to HSE06's gap, without excitons, local fields, phonons or spin–orbit coupling", "program": "dft", "known_error": "In our tests on three crystals of molecules or rare-gas atoms the refractive index was 6 to 9% too high, partly because their relaxed cells are denser than the measured ones."}, "notes": ["Local fields, which are strong in a molecule or a molecular ion, would lower the index most along its bonds, and can halve the birefringence.", "The onsets rest on HSE06's gap, which is too narrow in such crystals, and leave out excitons, which lower a real edge and so take back much of that error, or reverse it. In our two tests, that gap lay 0.3 and 0.4 eV above the measured edge of absorption.", "Coordinates of k are in the reciprocal axes of the conventional cell.", "The remaining notes are on the crystal's structure and ground state.", "In a crystal of molecules, the gap in r²SCAN+rVV10 was typically 35 to 45% narrower than by G₀W₀ in our tests."], "values": {"refractive_index_at_long_wavelengths": 1.91, "electronic_permittivity": 3.64, "refractive_index_at_589_nm": 1.97, "refractive_index_at_589_nm_by_polarisation": {"along b": 1.85, "at 35° from a": 1.99, "at 28° from c": 2.05}, "birefringence_at_long_wavelengths": 0.179, "birefringence_at_589_nm": 0.203, "abbe_number": 22, "onset_of_direct_absorption_at_1_per_μm_eV": 4.23, "onset_above_band_gap_eV": 0.02, "onset_of_direct_absorption_at_10_per_μm_eV": 4.49, "direct_absorption_at_589_nm_per_μm": 0, "efficiency_of_an_ideal_solar_cell_0.5_μm_thick_by_direct_absorption_percent": 0.0}, "structure": {"cell": {"a": 8.052, "b": 4.727, "c": 16.842, "beta": 97.28}, "sites": [["C", "4e", 0.0396, 0.249, 0.1294], ["C", "4e", 0.1787, 0.0448, 0.1242], ["C", "4e", 0.1825, 0.1439, 0.9769], ["C", "4e", 0.2443, 0.5147, 0.5524], ["C", "4e", 0.2451, 0.5944, 0.6943], ["C", "4e", 0.3728, 0.7096, 0.1948], ["C", "4e", 0.375, 0.7106, 0.5541], ["C", "4e", 0.4386, 0.6509, 0.1241], ["H", "4e", 0.0305, 0.086, 0.5841], ["H", "4e", 0.0522, 0.1495, 0.688], ["H", "4e", 0.0549, 0.22, 0.9773], ["H", "4e", 0.1957, 0.5415, 0.7496], ["H", "4e", 0.26, 0.1699, 0.47], ["H", "4e", 0.422, 0.6046, 0.25], ["H", "4e", 0.426, 0.754, 0.4987], ["H", "4e", 0.461, -0.0025, 0.3762], ["Se", "4e", 0.1808, 0.5559, 0.3748]], "relaxed_in": "r²SCAN+rVV10", "starting_structure": "a measured one from the Crystallography Open Database"}, "ground_state": {"method": "r²SCAN+rVV10", "program": "dft", "energy_above_hull_meV_per_atom": 149, "magnetic_order": "none"}, "notes_on_the_results": {"notes": ["Every transition is moved up by 0.81 eV, which makes the least direct gap 4.23 eV, as in HSE06. That is also its band gap, to within 0.02 eV.", "The transition across r²SCAN+rVV10's least direct gap, at the zone-boundary point k = (0.5, 0, 0), is weak: its Kane energy 2|p|²/m is 0.41 eV, as a mean over polarisations. The first transition at that point whose mean Kane energy is 1 eV or more lies 1.11 eV higher.", "The polarisations' onsets lie close together: their spread, from where one reaches 1 per μm to where all do, is 0.06 eV.", "Up to 11 eV, the mean ε₂, smoothed by 0.1 eV, has peaks of 6.9 at 5.7 eV, 2.7 at 7.5 eV and 2.9 at 8.8 eV.", "The remaining notes are on the crystal's structure and ground state.", "Its volume ends 6% smaller than in the measured structure from which it began. The calculation leaves out thermal and zero-point expansion."]}, "run_times": {"this_property": ["HSE06 single point with band energies (68 atoms, 8 k-points, bands at 5 k-points): 72 s on 16 vCPUs (Intel Xeon).", "r²SCAN+rVV10 single point with independent-particle optics (68 atoms, 30 k-points, 270 bands, k·p interpolation between the k-points): 65 s on 16 vCPUs (Intel Xeon).", "r²SCAN+rVV10 single point with independent-particle optics (68 atoms, 30 k-points, 1 k-point for the optics, 94 empty bands): 41 s on 16 vCPUs (Intel Xeon).", "Together these used 47 vCPU-minutes."]}}